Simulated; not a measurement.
{"material": "amorphous SiO₂/largely crystalline HfO₂ with an oxide layer of 75% W and 25% Sr", "family": "dipole layers between amorphous silica and largely crystalline hafnia", "design": {"dopant": "W", "codopant": "Sr", "share": 25}, "added_cations_1e14_per_cm2": {"Sr": 1.81, "W": 5.44}, "method": "Learned potentials made this structure. NEP89 quenched the two films, and PET-MAD relaxed them, and then, with every mass set to 25 u, melted the middle of the stack at 5000 K, held it at 3200 K for 4.5 ps, cooled it to 1400 K in 9 ps and then to 100 K, and relaxed it. r²SCAN at 500 eV (PAW, Γ point, dipole correction) then relaxed it for up to 12 steps, towards 0.12 eV/Å. Atoms tagged 0 stayed where the potentials put them, and those tagged 2 moved as one body. The undoped stacks' and crystalline oxides' values were calculated beforehand in the DFT code, with the same PAW files. A threshold shift is the vacuum step of a blank, which is the same stack with a layer of HfO₂, less this stack's.", "check_against_measurements": "This method missed its check: for six elements, differences between mean shifts were 0.32 V off, where 0.25 was allowed and predicting no change gives 0.44. That supports a large change's direction, and not its size. The other quantities are unchecked. Measured with Sr alone, in other stacks: the most negative of five caps of unknown dose (Kirsch et al., Applied Physics Letters, 2008), whose shifts were 0.25 to 0.6 V in size (Sivasubramani et al., VLSI Symposium 2007). No measured shift was compared for W.", "limits": "There is no silicon channel, gate metal or fixed charge, and the layer was put at the interface by hand. The potentials have no explicit long-range electrostatics. PET-MAD's energies favour large dipoles more than r²SCAN's do, so it probably exaggerates differences between layers. The slab's free faces can set its gap. The melt's height is fixed by an assumed volume for each oxide, which the added thickness mostly repeats.", "note": "This is one small glass. Its step scatters from glass to glass by 0.6 to 1.2 V, depending on the layer, so only the mean of many is a prediction. A state's shares are as the DFT code divides it among the atoms, and another division would give other shares.", "zero_of_the_shifts": "The blank only adds HfO₂ to HfO₂, which should shift nothing, yet its vacuum step lies 0.26 ± 0.05 V from that of the stack with no layer, for an unknown cause. So the zero of these shifts is unsure by about that much, and those from the blank were mostly more negative than the measured ones.", "threshold_shift_of_all_cells_V": {"mean": -0.501, "standard_error": 0.077, "cells": 128, "mean_from_the_stack_with_no_layer": -0.236}, "r2SCAN": {"vacuum_step_hafnia_less_silica_eV": 0.438, "slab_gap_eV": 2.572, "highest_filled_state_shares": {"O": 0.95, "Si": 0.0, "Hf": 0.05, "W": 0.0, "Sr": 0.0}, "lowest_empty_state_shares": {"O": 0.39, "Si": 0.02, "Hf": 0.03, "W": 0.56, "Sr": 0.01}, "threshold_shift_V": -1.789, "largest_force_left_eV_per_angstrom": 0.466, "dopants": {"Sr": {"effective_coordination_number": 4.93, "oxygen_bond_angstrom": 2.516, "share_of_its_oxygens_on_Si": 0.27, "share_of_its_oxygens_on_Hf": 0.18}, "W": {"effective_coordination_number": 4.26, "oxygen_bond_angstrom": 1.809, "share_of_its_oxygens_on_Si": 0.11, "share_of_its_oxygens_on_Hf": 0.59}}, "Si_O_Si_bridges": 45, "oxygens_on_one_Si": 6, "O_O_bonds": 0}, "structure_from_the_learned_potentials": {"cell_angstrom": [10.5, 10.5, 30.0], "elements": "O O O O Si O O Si O Si O Si O O O O O Si Si O O Si Si Si O Si O O O Si O O O Si Si O O O Si O Si O O Si O Si O O Si O O O O O Si O O O O O O Si O Si Si O O O Si O O Si O O Hf O O O O O Hf O Hf Hf O O O Hf Hf O Hf Hf O O Hf Hf O O O O O O O O O Hf O O Hf Hf O O O O O O O Hf O O O Hf Hf Hf O Hf Hf O O O Hf O O O Hf O O O Hf O Hf O Hf O O W O O W O O O W O W Sr O O W O O O O O Sr O O O O O W O", "tags": "1110101011001110101010100111111101010000011100000000000110011100111100011122121222121121222221111111221212212122121121211121112222122112211121221111111111111111111111111111", "positions_angstrom": [[3.178, 5.543, 11.758], [7.581, 7.793, 9.866], [0.727, 5.677, 12.032], [5.884, 2.443, 5.412], [1.922, 4.583, 12.274], [0.564, 1.267, 5.327], [7.132, 0.96, 11.973], [8.22, 1.629, 8.212], [9.007, 6.032, 9.202], [3.974, 5.323, 10.333], [4.979, 0.571, 7.177], [3.121, 4.092, 7.595], [9.429, 0.139, 11.11], [0.429, 9.592, 9.24], [0.926, 8.428, 12.622], [8.508, 2.124, 5.172], [1.608, 0.055, 11.362], [9.2, 8.319, 5.789], [1.516, 8.441, 8.921], [8.0, 7.351, 5.183], [5.598, 0.6, 9.92], [5.835, 0.018, 8.43], [0.374, 0.235, 10.353], [1.862, 1.843, 8.689], [3.276, 1.653, 5.543], [4.412, 7.881, 8.914], [8.282, 2.06, 9.767], [3.129, 4.998, 8.966], [9.388, 7.342, 11.638], [0.545, 7.221, 11.589], [7.618, 5.418, 11.438], [1.087, 7.322, 10.058], [7.012, 6.582, 7.46], [8.404, 6.552, 10.611], [3.934, 6.487, 6.082], [3.073, 8.713, 9.316], [9.583, 1.3, 7.409], [5.411, 6.386, 5.387], [4.66, 1.943, 6.362], [0.157, 7.94, 5.14], [6.974, 6.236, 5.859], [1.497, 3.857, 13.653], [3.229, 1.826, 9.55], [8.502, 1.502, 11.266], [1.915, 0.639, 7.598], [9.534, 1.0, 5.805], [1.792, 3.168, 7.727], [2.84, 7.321, 5.222], [8.152, 7.243, 8.42], [7.395, 0.229, 8.024], [2.162, 9.77, 5.337], [4.149, 7.168, 7.523], [7.429, 4.682, 5.541], [3.195, 5.057, 6.307], [1.643, 8.293, 5.72], [5.384, 9.674, 12.356], [4.761, 6.721, 10.028], [9.048, 9.944, 5.538], [7.467, 2.858, 7.454], [9.249, 3.415, 18.983], [6.358, 4.133, 13.78], [5.593, 0.56, 11.541], [4.41, 3.12, 7.451], [1.981, 0.748, 5.952], [3.69, 2.636, 10.875], [0.576, 1.674, 9.648], [5.585, 8.936, 8.614], [2.262, 3.25, 11.372], [7.337, 3.072, 5.846], [9.196, 7.953, 7.392], [1.437, 8.235, 7.316], [1.46, 9.997, 12.882], [4.726, 3.883, 10.583], [0.268, 8.468, 21.177], [2.259, 0.499, 24.432], [0.507, 6.897, 24.856], [9.3, 0.929, 19.312], [2.262, 9.745, 22.848], [5.778, 8.871, 18.977], [5.76, 9.753, 22.844], [9.258, 0.5, 24.43], [5.76, 7.226, 23.045], [9.364, 10.031, 20.786], [5.759, 0.502, 24.429], [5.936, 0.998, 19.3], [0.166, 7.538, 17.323], [5.759, 1.976, 23.039], [10.428, 2.585, 13.888], [7.51, 8.339, 23.328], [7.51, 4.457, 24.801], [5.759, 5.752, 24.433], [0.511, 3.085, 23.33], [4.011, 4.456, 24.805], [7.633, 8.16, 17.222], [5.579, 4.46, 20.655], [9.502, 4.558, 20.64], [1.159, 2.098, 17.115], [4.039, 3.286, 21.271], [3.953, 0.542, 21.163], [2.128, 2.224, 19.828], [0.509, 4.455, 24.802], [9.26, 7.221, 23.035], [5.433, 0.39, 16.765], [7.512, 6.899, 24.855], [7.538, 8.593, 21.097], [7.51, 3.089, 23.327], [2.259, 7.218, 23.042], [9.307, 8.797, 19.062], [4.008, 8.337, 23.332], [7.562, 7.595, 19.381], [7.51, 9.707, 24.803], [0.508, 9.705, 24.799], [1.927, 4.513, 18.638], [2.259, 1.968, 23.041], [1.98, 10.056, 19.389], [4.356, 8.412, 21.107], [4.007, 6.898, 24.86], [5.681, 10.06, 20.762], [9.26, 1.971, 23.041], [9.345, 8.524, 15.094], [7.566, 3.586, 21.157], [9.66, 1.917, 17.507], [4.009, 3.088, 23.33], [2.238, 4.198, 20.72], [6.203, 6.25, 19.927], [4.225, 7.286, 19.442], [2.259, 5.748, 24.434], [5.759, 4.504, 22.846], [4.009, 1.648, 24.856], [4.011, 9.706, 24.805], [5.63, 8.822, 16.86], [7.508, 1.65, 24.854], [9.257, 9.749, 22.845], [0.762, 5.709, 20.635], [7.639, 2.049, 19.768], [9.26, 4.498, 22.844], [0.509, 1.646, 24.86], [6.079, 3.436, 18.995], [0.488, 7.386, 19.538], [0.447, 3.331, 21.283], [9.259, 5.751, 24.428], [7.615, 1.873, 17.536], [0.51, 8.334, 23.327], [2.262, 4.497, 22.849], [9.553, 2.419, 15.573], [9.429, 8.704, 16.837], [9.239, 2.491, 12.26], [9.248, 4.491, 13.917], [2.464, 3.21, 17.561], [3.899, 2.236, 18.008], [9.888, 10.422, 16.926], [3.883, 8.907, 15.706], [5.758, 2.013, 17.499], [4.447, 1.648, 11.92], [4.485, 8.891, 14.01], [8.063, 9.024, 13.166], [5.616, 3.211, 16.237], [2.359, 7.463, 19.003], [7.712, 5.104, 13.305], [0.552, 0.573, 13.671], [4.356, 7.209, 13.647], [4.907, 7.051, 17.374], [9.031, 6.256, 19.597], [3.821, 5.516, 20.293], [4.86, 5.402, 15.464], [7.39, 6.665, 14.026], [6.196, 9.038, 14.802], [7.551, 0.618, 21.175], [0.492, 0.621, 21.425], [2.938, 4.081, 16.129], [2.172, 0.631, 20.702], [2.957, 9.844, 13.46]]}, "structure_after_r2SCAN": {"cell_angstrom": [10.5, 10.5, 30.0], "elements": "O O O O Si O O Si O Si O Si O O O O O Si Si O O Si Si Si O Si O O O Si O O O Si Si O O O Si O Si O O Si O Si O O Si O O O O O Si O O O O O O Si O Si Si O O O Si O O Si O O Hf O O O O O Hf O Hf Hf O O O Hf Hf O Hf Hf O O Hf Hf O O O O O O O O O Hf O O Hf Hf O O O O O O O Hf O O O Hf Hf Hf O Hf Hf O O O Hf O O O Hf O O O Hf O Hf O Hf O O W O O W O O O W O W Sr O O W O O O O O Sr O O O O O W O", "tags": "1110101011001110101010100111111101010000011100000000000110011100111100011122121222121121222221111111221212212122121121211121112222122112211121221111111111111111111111111111", "positions_angstrom": [[3.302, 5.589, 11.759], [7.629, 7.835, 9.862], [0.848, 5.727, 12.065], [5.884, 2.443, 5.412], [2.053, 4.648, 12.316], [0.564, 1.267, 5.327], [7.18, 1.067, 11.951], [8.22, 1.629, 8.212], [9.024, 6.049, 9.201], [4.029, 5.338, 10.306], [4.979, 0.571, 7.177], [3.121, 4.092, 7.595], [9.474, 0.167, 11.132], [0.456, 9.588, 9.264], [1.017, 8.472, 12.616], [8.508, 2.124, 5.172], [1.698, 0.054, 11.335], [9.2, 8.319, 5.789], [1.549, 8.45, 8.921], [8.0, 7.351, 5.183], [5.609, 0.565, 9.935], [5.835, 0.018, 8.43], [0.421, 0.236, 10.379], [1.862, 1.843, 8.689], [3.276, 1.653, 5.543], [4.44, 7.894, 8.898], [8.329, 2.071, 9.753], [3.147, 5.007, 8.958], [9.482, 7.377, 11.628], [0.638, 7.256, 11.6], [7.676, 5.506, 11.467], [1.156, 7.321, 10.054], [7.012, 6.582, 7.46], [8.469, 6.611, 10.617], [3.934, 6.487, 6.082], [3.109, 8.741, 9.291], [9.583, 1.3, 7.409], [5.411, 6.386, 5.387], [4.66, 1.943, 6.362], [0.157, 7.94, 5.14], [6.974, 6.236, 5.859], [1.672, 3.923, 13.696], [3.233, 1.848, 9.546], [8.57, 1.555, 11.268], [1.915, 0.639, 7.598], [9.534, 1.0, 5.805], [1.792, 3.168, 7.727], [2.84, 7.321, 5.222], [8.152, 7.243, 8.42], [7.395, 0.229, 8.024], [2.162, 9.77, 5.337], [4.149, 7.168, 7.523], [7.429, 4.682, 5.541], [3.195, 5.057, 6.307], [1.643, 8.293, 5.72], [5.454, 9.798, 12.467], [4.815, 6.732, 9.989], [9.048, 9.944, 5.538], [7.467, 2.858, 7.454], [9.799, 3.821, 19.139], [6.511, 4.166, 13.763], [5.651, 0.62, 11.563], [4.41, 3.12, 7.451], [1.981, 0.748, 5.952], [3.726, 2.672, 10.856], [0.592, 1.673, 9.657], [5.616, 8.93, 8.57], [2.323, 3.324, 11.368], [7.337, 3.072, 5.846], [9.196, 7.953, 7.392], [1.437, 8.235, 7.316], [1.563, 10.044, 12.881], [4.778, 3.896, 10.524], [0.84, 8.925, 21.231], [2.862, 0.994, 24.526], [1.109, 7.393, 24.95], [9.775, 1.312, 19.345], [2.865, 10.241, 22.942], [6.305, 9.342, 19.078], [6.362, 10.248, 22.938], [9.861, 0.995, 24.524], [6.362, 7.721, 23.139], [9.934, 10.488, 20.872], [6.362, 0.998, 24.523], [6.482, 1.43, 19.341], [0.662, 7.885, 17.37], [6.362, 2.471, 23.133], [10.588, 2.655, 13.857], [8.113, 8.835, 23.422], [8.113, 4.952, 24.895], [6.362, 6.247, 24.527], [1.113, 3.58, 23.424], [4.613, 4.952, 24.899], [8.131, 8.65, 17.331], [6.151, 4.981, 20.793], [10.09, 4.993, 20.732], [1.496, 2.998, 17.266], [4.647, 3.767, 21.354], [4.559, 1.078, 21.291], [2.776, 2.738, 19.834], [1.112, 4.95, 24.896], [9.862, 7.716, 23.13], [6.278, 0.871, 16.712], [8.115, 7.395, 24.949], [8.107, 9.072, 21.178], [8.113, 3.585, 23.422], [2.862, 7.713, 23.136], [9.862, 9.232, 19.11], [4.611, 8.833, 23.426], [8.095, 8.062, 19.474], [8.112, 10.202, 24.897], [1.11, 10.2, 24.893], [3.186, 5.018, 18.697], [2.862, 2.463, 23.135], [2.733, 10.577, 19.417], [4.922, 8.942, 21.215], [4.61, 7.393, 24.954], [6.247, 10.548, 20.867], [9.863, 2.466, 23.135], [9.728, 8.916, 15.219], [8.127, 4.085, 21.243], [10.163, 2.267, 17.59], [4.611, 3.584, 23.424], [2.878, 4.684, 20.801], [6.711, 6.701, 19.854], [4.749, 7.77, 19.594], [2.862, 6.244, 24.528], [6.361, 4.999, 22.94], [4.611, 2.143, 24.95], [4.613, 10.202, 24.899], [6.125, 9.317, 16.974], [8.111, 2.145, 24.948], [9.86, 10.244, 22.939], [1.362, 6.087, 20.481], [8.17, 2.542, 19.865], [9.863, 4.993, 22.938], [1.112, 2.142, 24.954], [6.494, 3.85, 19.142], [1.028, 7.838, 19.593], [1.089, 3.819, 21.381], [9.862, 6.246, 24.522], [8.169, 2.447, 17.658], [1.113, 8.83, 23.421], [2.864, 4.992, 22.943], [9.903, 2.437, 15.588], [9.967, 9.12, 16.96], [9.331, 2.549, 12.232], [9.39, 4.507, 13.905], [3.132, 3.654, 17.558], [4.347, 2.321, 17.737], [10.604, 10.785, 17.04], [4.263, 9.668, 15.902], [6.301, 2.458, 17.608], [4.493, 1.707, 11.907], [4.635, 9.206, 14.228], [8.331, 9.117, 13.342], [6.202, 3.785, 16.467], [2.894, 7.957, 19.096], [7.853, 5.144, 13.321], [0.616, 0.629, 13.597], [4.298, 7.518, 14.106], [5.324, 7.596, 17.456], [9.538, 6.72, 19.78], [4.414, 6.138, 20.704], [5.414, 5.915, 15.684], [7.561, 6.684, 14.126], [6.444, 9.127, 14.848], [8.118, 1.119, 21.27], [1.095, 1.084, 21.387], [3.538, 4.435, 16.061], [2.805, 1.148, 20.739], [3.019, 9.941, 13.543]]}, "run_times": ["melt and quench of 2 cells with the learned potential PET-MAD, 64 runs (172 atoms): 2,326 to 5,954 s each on 4 vCPUs (AMD EPYC, Intel Xeon).", "r²SCAN relaxation, 128 runs (172 atoms): 147 to 1,812 s each on 16 vCPUs (AMD EPYC, Intel Xeon).", "HSE06 single point, 4 runs (172 atoms): 486 to 867 s each on 16 vCPUs (AMD EPYC, Intel Xeon)."]}